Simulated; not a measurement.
{"series": "Capture at the levels of Ga_In–F_i in bixbyite In₂O₃", "what_changes": "the charge", "about": "These values are gathered from the members' own records, and the series may have further members that aren't given here. A pair of members is compared in the methods that have both. The methods disagree on it if two put it in opposite orders, each by more than any stated margin, and it's otherwise too close to tell if one is within that margin. Signs are counted likewise. A percentage is null where the mean size is within the margin. Agreement between methods doesn't show that they're right.", "quantities": [{"quantity": "the level above the valence band, in eV", "methods_and_checks": ["DFT, in supercells of 120 to 224 sites, with the screened hybrid HSE06, r²SCAN with 1/ε∞ of exact exchange (DD-r²SCAN), the middle-range hybrid HISS and plain r²SCAN. Each has its own band edges and its own curves, along the line between the two charges' minima. A small v is a vacancy. HSE06's levels passed their lab check, missing 55 measured ones, mostly in Si, Ge and GaN, by 0.13 eV on average (10% of the gap), while HISS's and r²SCAN's failed it. HSE06's differences within a host missed by 0.14 eV, nearly their own mean size, its only three in oxides were about 0.4 eV too shallow, and no gate oxide or silicon nitride was checked."], "members": [{"member": "(+1/0)", "note": "It lies on site 1 of In's 2 kinds (6 O at a mean 2.18 Å in the crystal). Its own record has further notes. The search for starts, in HSE06 or r²SCAN, met a state well under its own lowest Ga_In–F_i(+1), at this charge or another, in which the host had rearranged further or another defect had formed. That state wasn't taken as a start.", "HSE06": 0.27, "DD-r²SCAN": 0.73}, {"member": "(0/-1)", "note": "It lies on site 1 of In's 2 kinds (6 O at a mean 2.18 Å in the crystal).", "HSE06": 1.19, "DD-r²SCAN": 1.76, "HISS": 1.74, "r²SCAN": 0.5}], "agreement": {"margin": 0.03, "all methods": {"on_each_member's_sign": {"agree": 2, "disagree": 0}, "on_each_pair's_order": {"disagree": 0}}, "DD-r²SCAN against HSE06": {"on_each_member's_sign": {"agree": 2, "disagree": 0}, "on_each_pair's_order": {"disagree": 0}, "mean_difference": 0.515, "mean_absolute_difference_as_percent_of_the_mean_size": 70.5, "mean_absolute_difference_in_changes_between_members_as_percent_of_their_mean_size": 12.0}}}, {"quantity": "the mean of the two charges' relaxation energies, in eV", "methods_and_checks": ["DFT, in supercells of 120 to 224 sites, with the screened hybrid HSE06, r²SCAN with 1/ε∞ of exact exchange (DD-r²SCAN), the middle-range hybrid HISS and plain r²SCAN. Each has its own band edges and its own curves, along the line between the two charges' minima. A small v is a vacancy. These missed their lab check: 20 in HSE06, mostly in GaN, were too large by 0.17 eV on average (53% of their mean), as an offset and not a factor, though changes within a host were good to 28%."], "members": [{"member": "(+1/0)", "note": "It lies on site 1 of In's 2 kinds (6 O at a mean 2.18 Å in the crystal). Its own record has further notes. HSE06's and DD-r²SCAN's rest on an extended curve.", "HSE06": 0.88}, {"member": "(0/-1)", "note": "It lies on site 1 of In's 2 kinds (6 O at a mean 2.18 Å in the crystal). HSE06's and r²SCAN's rest on an extended curve.", "HSE06": 1.44, "DD-r²SCAN": 1.54, "HISS": 1.65}]}, {"quantity": "the classical barrier to capturing an electron, in eV, where the level is in the gap and the curves give one under 2.5", "methods_and_checks": ["DFT, in supercells of 120 to 224 sites, with the screened hybrid HSE06, r²SCAN with 1/ε∞ of exact exchange (DD-r²SCAN), the middle-range hybrid HISS and plain r²SCAN. Each has its own band edges and its own curves, along the line between the two charges' minima. A small v is a vacancy. These missed their lab check: half of 16 in HSE06 were 0.12 to 2.3 eV where the measured activation energy is under 0.09, so a high one doesn't show that the real capture is slow."], "members": [{"member": "(+1/0)", "note": "It lies on site 1 of In's 2 kinds (6 O at a mean 2.18 Å in the crystal). Its own record has further notes. HSE06's and DD-r²SCAN's rest on an extended curve."}, {"member": "(0/-1)", "note": "It lies on site 1 of In's 2 kinds (6 O at a mean 2.18 Å in the crystal).", "HSE06": 0.01, "DD-r²SCAN": 0.0, "HISS": 0.0, "r²SCAN": 0.02}]}, {"quantity": "the classical barrier to capturing a hole, in eV, where the level is in the gap and the curves give one under 2.5", "methods_and_checks": ["DFT, in supercells of 120 to 224 sites, with the screened hybrid HSE06, r²SCAN with 1/ε∞ of exact exchange (DD-r²SCAN), the middle-range hybrid HISS and plain r²SCAN. Each has its own band edges and its own curves, along the line between the two charges' minima. A small v is a vacancy. These missed their lab check: half of 16 in HSE06 were 0.12 to 2.3 eV where the measured activation energy is under 0.09, so a high one doesn't show that the real capture is slow."], "members": [{"member": "(+1/0)", "note": "It lies on site 1 of In's 2 kinds (6 O at a mean 2.18 Å in the crystal). Its own record has further notes. HSE06's and DD-r²SCAN's rest on an extended curve.", "HSE06": 0.08, "DD-r²SCAN": 0.0}, {"member": "(0/-1)", "note": "It lies on site 1 of In's 2 kinds (6 O at a mean 2.18 Å in the crystal). HSE06's, DD-r²SCAN's, HISS's and r²SCAN's rest on an extended curve.", "HSE06": 0.0, "DD-r²SCAN": 0.02, "HISS": 0.0, "r²SCAN": 0.05}], "agreement": {"margin": 0.03, "all methods": {"on_each_member's_sign": {"agree": 0, "disagree": 0, "too_close_to_tell": 2}, "on_each_pair's_order": {"agree": 0, "disagree": 0}}, "DD-r²SCAN against HSE06": {"on_each_member's_sign": {"agree": 0, "disagree": 0, "too_close_to_tell": 2}, "on_each_pair's_order": {"agree": 0, "disagree": 0}, "mean_difference": -0.03, "mean_absolute_difference_as_percent_of_the_mean_size": 125.0, "mean_absolute_difference_in_changes_between_members_as_percent_of_their_mean_size": 125.0}}}]}